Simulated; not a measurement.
{"film": "amorphous Ga–Zn oxide (Ga:Zn = 5:1)", "defect": "one added H", "method": "Plane-wave PAW DFT in VASP 6.6.1, with the potentials In_d, Ga_d_GW, Zn, O and H, at 450 eV, in a periodic amorphous cell of about 72 metal atoms, made self-consistent at the one k-point (¼, ¼, ¼). Each run begins with a rough one in PBEsol, which in a charged cell gives a BRMIX warning, as it starts from neutral atoms. Every run is a single point at a structure that r²SCAN relaxed in our DFT code, in a cell that a learned potential had quenched. A defect's structure is a minimum from a search about one site. It needn't be the lowest there, nor its charge the stable one. The cell has one defect for about 100 O, and a uniform background cancels any charge. Its O are matched to the perfect film's by the least movement, which also names any vacant site, and a distance from the defect is from the nearest of that site and its H. r²SCAN and LAK are meta-GGAs, and HSE06 is a screened hybrid. A shift is a core electron's binding energy, as XPS sees it, less its element's mean in the perfect cell. An initial-state shift has no hole, and is that of the depth of r²SCAN's 1s level, for the metals too. A shift with the hole comes from the cost in total energy of taking an electron from one atom's O 1s, In 3d, Ga 2p or Zn 2p shell and out of the cell, while the valence electrons relax, without spin, and the atoms and the other core electrons are held. That cost less the 1s level's depth is set against its mean over eight O, or two atoms of that metal, drawn at random from the perfect cell, and the difference is added to the initial-state shift. A defect's cell is aligned with the perfect one on the levels of the half of the atoms that lie furthest from the defect. The atoms described are any hydroxyl's O, the nearest metal to any H on metal and, where electrons are trapped, the nearby metal or pair of metals whose spheres gain most s electrons in r²SCAN. Beside an H, those must also match the metals that hold the electrons in our DFT code. If that leaves no O or no metal, the most changed one is added, which is that within 4 Å whose 1s level the defect moves most, up or down. In, Ga and Zn count as bonded to O within 2.65, 2.35 and 2.5 Å, and to H within 2.45, 2.2 and 2.25, and H to O within 1.3.", "film's_making": "The film is modelled by 8 cubic, periodic and stoichiometric cells of 174 atoms, with no surface and no hydrogen of their own. A learned potential cooled each from a melt, at 10 K/ps from 1,900 to 700 K, at no pressure. r²SCAN relaxed the cells to zero pressure, though a cube keeps a shear stress of about 1 GPa, and aged them: it put a vacancy (neutral, and +2) or a proton at each O, or a hydride beside each metal atom, relaxed, undid that and relaxed again, and kept any form that was over 0.04 eV lower with no O–O or metal–metal bond. A wider search can still find lower ones. A sputtered or ALD film isn't made so, and its structure may differ.", "known_errors": "An initial-state shift can have the wrong sign beside a defect: in our first 450 or so defects, r²SCAN's hole added 0.4 to 1.0 eV at a hydroxyl, and took 0.3 to 1.0 eV from a metal with trapped electrons, 0.2 ± 0.1 from a hydride's metal and 0.1 ± 0.2 from an O beside a vacancy. Beside a charged defect that was alone, with no free carriers, the shifts would be roughly 0.2 eV higher for each positive charge and lower for each negative one, which can be 100% of them, and that isn't added. The few drawn atoms leave the zero of the shifts with a hole unsure by about 0.04 eV, or 8% of a shift of 0.5 eV. In five defects' cells, a cutoff of 600 eV or four k-points moved r²SCAN's shifts by at most 0.01 eV, or 2% of their mean size. Between gases, such shifts were within about 5% of those of PySCF with all electrons, though each metal had only two or three gases. No larger cell was tried, and no second code has repeated a film.", "lab_check": "Against hydroxyls' measured O 1s shifts in eight crystalline hydroxides and oxyhydroxides, r²SCAN's were 14% (0.16 eV) off on average, mostly too small, which passes our bar of 25%. LAK's and HSE06's were 12% off. In amorphous InGaZnO₄, ZnGa₂O₄ and ZnAl₂O₄, seven separations of O 1s from a metal's line, less the same in that metal's own oxide, were 92% (0.23 eV) off in r²SCAN, which misses that bar, though the sources themselves scatter by 0.1 to 0.3 eV. The shifts of metal–metal bonds in GaSe and InSe had the right sign and were 33% too small, but are too few for a test. No shift at a vacancy or a hydride was checked.", "series": "XPS shifts: added H atoms in amorphous Ga–Zn oxide (Ga:Zn = 5:1)", "cell": {"name": "cell 8, site 133, from a search of the whole cell", "atoms_with_no_defect": "Ga60 Zn12 O102", "side_Å": 12.8, "film's_density_g/cm³": 5.2}, "charge": "−1", "hydrogen_is": "a hydroxyl", "atoms_within_4_Å_of_the_defect_or_described_below,_by_their_numbers_in_this_cell,_xyz_in_Å": "H 174: 0.00 0.00 0.00; O 142: 0.14 -0.95 0.20; O 158: 0.31 1.78 -0.11; Ga 37: 1.86 -0.81 1.01; Zn 70: -1.44 -1.92 -0.24; O 156: -1.68 0.19 -1.83; Ga 6: -1.49 1.93 -0.75; O 154: 1.40 0.46 2.31; O 72: -2.36 1.42 0.87; O 75: 2.86 -0.04 -0.38; O 119: 0.96 -1.40 -2.53; Ga 0: 1.52 2.34 -1.36; Zn 66: -0.16 0.20 -3.15; Zn 62: 0.62 2.66 1.65; O 160: 1.53 1.17 -2.76; Ga 40: 2.59 -0.70 -2.12; O 87: -3.18 -1.50 0.57; O 133: 1.84 -2.64 1.55; Ga 21: -3.73 0.22 0.38; O 140: -0.41 -1.81 3.30; Ga 23: 0.69 -0.38 3.80; O 164: -0.62 2.29 3.10; O 116: -1.34 -3.45 1.37; Ga 5: -2.40 3.54 -2.37", "about_this_form": ["Unlike most, this form came from a search of the whole cell, and its H lies within 3.5 Å of the site.", "Its H is bonded as at charge +1, and metals nearby trap the two further electrons. Except in Ga-rich films with no In, such forms nearly always lie over their site's form at +1 in HSE06, even with the Fermi level at the conduction edge."], "atoms": [{"line": "O 1s of atom 142", "is": "a hydroxyl's O", "neighbours_(and_how_many_O_each_metal_has)": "Ga at 1.91 Å (5 O), Zn at 1.91 Å (4 O); H at 0.977 Å", "from_the_defect_Å": 0.98, "in_the_perfect_film": "Ga at 1.85 Å (4 O), Ga at 1.87 Å (4 O), Zn at 1.89 Å (4 O)", "moved_from_there_Å": 0.25, "initial-state_shift_in_r²SCAN_eV": 0.2, "of_which_the_change_from_the_perfect_film_eV": 0.15, "shift_with_the_hole_eV": {"r²SCAN": 0.85, "LAK": 0.96, "HSE06": 0.84}}, {"line": "Ga 2p of atom 6", "is": "a metal with a share of the trapped electrons", "neighbours": "O at 1.91, 1.91 and 2.05 Å; nearest metal Ga at 2.47 Å", "from_the_defect_Å": 2.55, "in_the_perfect_film": "O at 1.81, 1.85, 1.86 and 1.86 Å; nearest metal Zn at 2.96 Å", "moved_from_there_Å": 1.42, "s_electrons_gained_in_r²SCAN": 0.17, "initial-state_shift_in_r²SCAN_eV": -0.03, "of_which_the_change_from_the_perfect_film_eV": -0.11, "shift_with_the_hole_eV": {"r²SCAN": -0.46, "LAK": -0.41, "HSE06": -0.49}}, {"line": "Ga 2p of atom 5", "is": "a metal with a share of the trapped electrons", "neighbours": "O at 1.87, 1.94, 1.95 and 2.03 Å; nearest metal Ga at 2.47 Å", "from_the_defect_Å": 4.9, "in_the_perfect_film": "O at 1.81, 1.85, 1.89, 1.96 and 2.11 Å; nearest metal Ga at 2.71 Å", "moved_from_there_Å": 0.94, "s_electrons_gained_in_r²SCAN": 0.05, "initial-state_shift_in_r²SCAN_eV": -0.57, "of_which_the_change_from_the_perfect_film_eV": -0.16, "shift_with_the_hole_eV": {"r²SCAN": -0.98, "LAK": -0.98, "HSE06": -1.02}}], "other_atoms_within_4_Å": {"columns": "the atom (and its neighbours), its distance from the defect in Å, its initial-state shift in r²SCAN, and the change in that from the perfect film, in eV", "rows": ["O 158 (Ga2Zn) 1.81 0.10 0.07", "Ga 37 (5 O, was 4 O) 2.27 0.32 0.11", "Zn 70 (4 O) 2.41 0.30 -0.10", "O 156 (Ga2Zn) 2.49 0.05 -0.20", "O 154 (Ga2Zn2, was Ga2Zn) 2.74 0.00 0.16", "O 72 (Ga3) 2.89 0.22 -0.23", "O 75 (Ga3) 2.89 0.15 0.09", "O 119 (Ga2Zn) 3.05 -0.43 0.00", "Ga 0 (4 O) 3.11 0.07 0.07", "Zn 66 (4 O) 3.16 -0.04 0.09", "Zn 62 (5 O, was 4 O) 3.19 0.02 0.11", "O 160 (Ga2Zn2) 3.36 -0.08 0.02", "Ga 40 (5 O) 3.42 -0.02 0.10", "O 87 (Ga2Zn) 3.57 -0.28 -0.01", "O 133 (Ga3) 3.57 0.78 -0.03", "Ga 21 (4 O) 3.75 -0.11 -0.09", "O 140 (Ga3) 3.79 0.14 0.02", "Ga 23 (4 O) 3.88 0.17 0.12", "O 164 (Ga2Zn) 3.90 -0.06 0.03", "O 116 (Ga2Zn2) 3.95 0.28 -0.12"]}, "initial-state_shifts_in_r²SCAN_of_the_cell's_101_O_other_than_a_hydroxyl's": {"mean_change_from_the_perfect_film_of_the_12_within_4_Å_eV": -0.02, "greatest_eV": {"here": 0.91, "at_the_same_sites_in_the_perfect_film": 0.89}, "number_over_+0.8_eV": {"here": 1, "at_the_same_sites_in_the_perfect_film": 2}}, "rough_addition_to_the_shifts_beside_the_defect_if_it_were_alone,_with_no_background_or_free_carriers,_as_a_point_charge_in_the_film's_calculated_static_permittivity_eV": -0.25, "mean_seconds_for_one_hole_on_16_vCPUs,_with_the_last_two_starting_from_r²SCAN's_orbitals": {"the start in PBEsol": 254, "r²SCAN": 396, "LAK": 328, "HSE06": 2602}, "run_times": ["r²SCAN ground state, with core levels and field gradients, in VASP, 2 runs (174 to 175 atoms): 838 to 1,208 s each on 16 vCPUs (AMD EPYC, Intel Xeon).", "single points with a core hole in r²SCAN, then LAK, then HSE06, in VASP, 3 runs (175 atoms): 3,245 to 3,985 s each on 16 vCPUs (AMD EPYC, Intel Xeon).", "LAK ground state, with core levels and field gradients, in VASP (175 atoms): 552 s on 16 vCPUs (Intel Xeon).", "HSE06 ground state, with core levels and field gradients, in VASP (175 atoms): 4,772 s on 16 vCPUs (Intel Xeon)."]}